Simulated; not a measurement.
{"material": "amorphous SiO₂/largely crystalline HfO₂ with an oxide layer of 75% Pr and 25% Zr", "family": "dipole layers between amorphous silica and largely crystalline hafnia", "design": {"dopant": "Zr", "codopant": "Pr", "share": 75}, "added_cations_1e14_per_cm2": {"Pr": 5.44, "Zr": 1.81}, "method": "Learned potentials made this structure. NEP89 quenched the two films, and PET-MAD relaxed them, and then, with every mass set to 25 u, melted the middle of the stack at 5000 K, held it at 3200 K for 4.5 ps, cooled it to 1400 K in 9 ps and then to 100 K, and relaxed it. r²SCAN in our DFT code at 500 eV (PAW, Γ point, dipole correction) then relaxed it for up to 12 steps, towards 0.12 eV/Å. Atoms tagged 0 stayed where the potentials put them, and those tagged 2 moved as one body. The undoped stacks' and crystalline oxides' values were calculated beforehand in our DFT code, with the same PAW files. A threshold shift is the vacuum step of a blank, which is the same stack with a layer of HfO₂, less this stack's. The learned potential is poor for open 4f shells, so it melted La in place of Pr, and only the DFT relaxation tells the two apart. There Pr is trivalent, with its 4f electrons held in the core, so their levels are left out of the gap.", "check_against_measurements": "This method missed its check: for six elements, differences between mean shifts were 0.32 V off, where 0.25 was allowed and predicting no change gives 0.44. That supports a large change's direction, and not its size. The other quantities are unchecked. No measured shift was compared for Pr. No measured shift was compared for Zr.", "limits": "There is no silicon channel, gate metal or fixed charge, and the layer was put at the interface by hand. The potentials have no explicit long-range electrostatics. PET-MAD's energies favour large dipoles more than r²SCAN's do, so it probably exaggerates differences between layers. The slab's free faces can set its gap. The melt's height is fixed by an assumed volume for each oxide, which the added thickness mostly repeats.", "note": "This is one small glass. Its step scatters from glass to glass by 0.6 to 1.2 V, depending on the layer, so only the mean of many is a prediction. A state's shares are as our DFT code divides it among the atoms, and another division would give other shares.", "caution": "Some of these results are doubtful; see the notes after them.", "zero_of_the_shifts": "The blank only adds HfO₂ to HfO₂, which should shift nothing, yet its vacuum step lies 0.26 ± 0.05 V from that of the stack with no layer, for an unknown cause. So the zero of these shifts is unsure by about that much, and those from the blank were mostly more negative than the measured ones.", "threshold_shift_of_all_cells_V": {"mean": -0.411, "standard_error": 0.062, "cells": 128, "mean_from_the_stack_with_no_layer": -0.146}, "r2SCAN": {"vacuum_step_hafnia_less_silica_eV": -0.268, "slab_gap_eV": 3.932, "highest_filled_state_shares": {"Si": 0.0, "O": 0.95, "Hf": 0.05, "Pr": 0.0, "Zr": 0.0}, "lowest_empty_state_shares": {"Si": 0.05, "O": 0.49, "Hf": 0.1, "Pr": 0.2, "Zr": 0.15}, "threshold_shift_V": -0.999, "largest_force_left_eV_per_angstrom": 0.075, "dopants": {"Pr": {"effective_coordination_number": 5.18, "oxygen_bond_angstrom": 2.411, "share_of_its_oxygens_on_Si": 0.2, "share_of_its_oxygens_on_Hf": 0.83}, "Zr": {"effective_coordination_number": 4.8, "oxygen_bond_angstrom": 2.08, "share_of_its_oxygens_on_Si": 0.27, "share_of_its_oxygens_on_Hf": 0.64}}, "Si_O_Si_bridges": 42, "oxygens_on_one_Si": 12, "O_O_bonds": 0}, "structure_from_the_learned_potentials": {"cell_angstrom": [10.5, 10.5, 29.0], "elements": "Si O Si O O O O O O Si O O Si O O O Si O O O Si O O O Si O O O O O Si O Si Si Si Si Si Si O O O O O Si Si O O O Si O O Si O Si Si O O Si O Si O O O O Si O O O O O Si O O O O Hf O O O O Hf O O Hf O Hf Hf O O O O O Hf O Hf O Hf O Hf Hf Hf O Hf O Hf O Hf O Hf O O Hf O O Hf O Hf O O O O O O Hf Hf Hf Hf O O O O Hf O O O O O O O O O Hf O O O Pr Pr Pr Pr O O O Zr O O Zr Pr O O O O Pr O O O", "tags": "110101100111101110000000111110101111000111001001001010011001101110010001122221121222121211112112111212122211222112112211121112211222222211112212111111111111111111111", "positions_angstrom": [[1.156, 1.91, 15.215], [9.047, 9.635, 12.067], [9.562, 9.841, 6.304], [7.009, 3.102, 10.138], [8.583, 8.67, 5.696], [9.237, 4.565, 9.748], [8.254, 7.344, 12.854], [3.155, 3.699, 7.859], [9.185, 4.072, 5.599], [3.1, 2.759, 12.963], [4.919, 8.004, 9.102], [1.856, 2.803, 14.064], [6.511, 7.476, 9.246], [2.905, 9.26, 7.591], [0.153, 8.123, 13.864], [5.135, 1.369, 10.523], [3.42, 8.791, 9.061], [1.441, 1.63, 7.294], [7.373, 2.01, 5.778], [2.531, 6.176, 7.309], [7.741, 3.559, 6.23], [5.068, 5.57, 7.588], [2.299, 7.861, 5.368], [6.284, 1.317, 8.05], [9.168, 8.576, 13.416], [1.127, 3.158, 9.569], [7.107, 8.355, 10.491], [2.804, 1.716, 11.725], [5.06, 8.106, 13.811], [8.574, 0.166, 7.32], [3.841, 5.633, 12.854], [7.752, 3.458, 7.885], [2.38, 6.414, 10.52], [6.49, 1.584, 9.684], [3.84, 0.599, 11.145], [5.238, 9.639, 13.429], [7.122, 0.737, 6.793], [2.515, 6.272, 5.691], [0.587, 4.054, 7.314], [3.361, 10.163, 9.92], [4.091, 10.124, 12.403], [3.469, 5.503, 9.716], [2.121, 0.061, 5.39], [1.067, 1.28, 5.725], [7.707, 4.35, 9.281], [4.037, 5.784, 5.214], [10.129, 0.573, 5.391], [8.538, 9.403, 14.676], [3.575, 5.255, 8.143], [0.416, 9.106, 6.815], [5.237, 0.013, 14.823], [7.108, 8.424, 6.394], [0.79, 2.738, 16.608], [5.492, 5.781, 6.028], [1.964, 9.177, 6.265], [5.433, 5.577, 12.655], [2.296, 7.811, 9.713], [1.657, 3.068, 8.031], [7.347, 8.009, 7.954], [0.182, 4.187, 10.442], [6.944, 5.844, 9.434], [6.373, 9.893, 6.235], [3.085, 4.267, 12.367], [8.852, 8.212, 17.266], [7.565, 9.658, 11.33], [0.985, 2.749, 5.016], [1.237, 5.369, 5.143], [6.603, 9.998, 12.59], [6.233, 7.219, 5.762], [6.572, 4.59, 5.702], [0.334, 4.105, 5.713], [2.997, 6.735, 11.981], [8.891, 5.998, 18.356], [2.359, 8.133, 22.163], [0.596, 3.2, 23.978], [4.108, 7.019, 22.45], [5.853, 5.613, 21.964], [0.742, 1.359, 20.264], [3.568, 8.782, 16.333], [7.612, 0.393, 23.915], [5.854, 6.158, 19.869], [4.104, 3.204, 23.977], [0.602, 0.39, 23.921], [4.101, 1.768, 22.452], [10.09, 1.702, 14.753], [0.608, 7.016, 22.457], [9.263, 0.592, 19.615], [7.599, 3.202, 23.974], [7.687, 1.665, 20.421], [0.54, 4.234, 19.58], [0.05, 9.5, 19.329], [5.438, 10.015, 17.625], [9.35, 4.352, 23.551], [7.714, 6.723, 20.454], [6.009, 0.32, 19.756], [2.346, 0.356, 21.966], [9.079, 7.847, 19.367], [4.405, 1.771, 20.256], [7.861, 6.304, 16.661], [2.349, 4.351, 23.552], [4.352, 8.34, 18.322], [5.851, 2.884, 22.156], [3.94, 0.324, 16.313], [4.1, 5.643, 23.918], [0.597, 1.766, 22.449], [4.114, 8.451, 23.978], [9.024, 2.232, 16.591], [2.915, 3.753, 18.667], [5.852, 4.353, 23.546], [7.607, 8.452, 23.976], [5.858, 8.136, 22.155], [2.156, 10.121, 19.876], [4.098, 6.482, 17.415], [9.35, 5.612, 21.971], [4.78, 2.918, 18.678], [4.203, 9.684, 19.922], [9.36, 9.604, 23.547], [9.361, 8.134, 22.163], [6.061, 4.421, 19.028], [2.349, 0.709, 18.23], [4.314, 2.256, 16.748], [0.612, 8.449, 23.984], [6.222, 7.556, 18.589], [4.668, 7.076, 15.568], [1.268, 2.629, 18.676], [7.603, 1.768, 22.445], [5.86, 9.601, 23.547], [7.69, 3.807, 13.426], [4.06, 6.893, 20.233], [5.855, 0.359, 21.964], [7.598, 5.645, 23.923], [7.607, 7.019, 22.451], [4.104, 0.393, 23.92], [2.349, 2.88, 22.166], [9.356, 0.359, 21.96], [2.344, 5.608, 21.968], [4.464, 2.462, 13.707], [1.047, 6.861, 16.526], [6.318, 1.702, 18.383], [7.511, 1.312, 15.605], [0.602, 5.641, 23.928], [2.359, 9.602, 23.552], [6.196, 5.559, 15.333], [9.35, 2.886, 22.158], [0.229, 7.045, 20.252], [5.999, 3.053, 15.265], [0.747, 9.045, 16.821], [0.763, 6.045, 14.581], [8.802, 4.268, 19.873], [3.402, 5.909, 14.416], [9.594, 2.382, 18.574], [2.283, 8.455, 18.699], [7.253, 5.754, 13.554], [6.562, 7.904, 16.064], [7.591, 0.546, 10.405], [7.516, 9.739, 16.361], [1.992, 6.015, 19.132], [8.021, 3.925, 16.665], [1.993, 0.554, 15.515], [7.805, 9.619, 19.67], [9.034, 0.278, 17.427], [8.891, 2.045, 12.722], [10.321, 3.469, 11.838], [8.881, 6.032, 15.036], [0.966, 5.622, 10.622]]}, "structure_after_r2SCAN": {"cell_angstrom": [10.5, 10.5, 29.0], "elements": "Si O Si O O O O O O Si O O Si O O O Si O O O Si O O O Si O O O O O Si O Si Si Si Si Si Si O O O O O Si Si O O O Si O O Si O Si Si O O Si O Si O O O O Si O O O O O Si O O O O Hf O O O O Hf O O Hf O Hf Hf O O O O O Hf O Hf O Hf O Hf Hf Hf O Hf O Hf O Hf O Hf O O Hf O O Hf O Hf O O O O O O Hf Hf Hf Hf O O O O Hf O O O O O O O O O Hf O O O Pr Pr Pr Pr O O O Zr O O Zr Pr O O O O Pr O O O", "tags": "110101100111101110000000111110101111000111001001001010011001101110010001122221121222121211112112111212122211222112112211121112211222222211112212111111111111111111111", "positions_angstrom": [[1.518, 1.729, 15.04], [9.154, 9.451, 11.837], [9.562, 9.841, 6.304], [6.952, 3.09, 10.109], [8.583, 8.67, 5.696], [9.227, 4.489, 9.82], [8.428, 7.078, 12.576], [3.155, 3.699, 7.859], [9.185, 4.072, 5.599], [3.362, 2.711, 12.821], [4.891, 7.934, 9.043], [2.233, 2.766, 14.034], [6.489, 7.432, 9.218], [2.905, 9.26, 7.591], [0.379, 7.832, 13.428], [5.188, 1.244, 10.476], [3.404, 8.726, 9.05], [1.441, 1.63, 7.294], [7.373, 2.01, 5.778], [2.531, 6.176, 7.309], [7.741, 3.559, 6.23], [5.068, 5.57, 7.588], [2.299, 7.861, 5.368], [6.284, 1.317, 8.05], [9.372, 8.293, 13.1], [1.121, 3.128, 9.558], [7.035, 8.338, 10.45], [2.887, 1.638, 11.669], [5.215, 8.043, 13.676], [8.574, 0.166, 7.32], [4.016, 5.55, 12.669], [7.752, 3.458, 7.885], [2.358, 6.366, 10.515], [6.528, 1.558, 9.675], [3.904, 0.503, 11.122], [5.401, 9.585, 13.351], [7.122, 0.737, 6.793], [2.515, 6.272, 5.691], [0.587, 4.054, 7.314], [3.362, 10.068, 9.932], [4.208, 10.053, 12.375], [3.461, 5.477, 9.707], [2.121, 0.061, 5.39], [1.067, 1.28, 5.725], [7.709, 4.318, 9.298], [4.037, 5.784, 5.214], [10.129, 0.573, 5.391], [8.836, 9.122, 14.4], [3.575, 5.255, 8.143], [0.416, 9.106, 6.815], [5.48, -0.05, 14.737], [7.108, 8.424, 6.394], [1.116, 2.468, 16.457], [5.492, 5.781, 6.028], [1.964, 9.177, 6.265], [5.599, 5.56, 12.429], [2.261, 7.744, 9.674], [1.657, 3.068, 8.031], [7.347, 8.009, 7.954], [0.181, 4.098, 10.505], [6.963, 5.82, 9.398], [6.373, 9.893, 6.235], [3.251, 4.194, 12.173], [9.156, 7.946, 16.972], [7.64, 9.609, 11.214], [0.985, 2.749, 5.016], [1.237, 5.369, 5.143], [6.766, 9.995, 12.521], [6.233, 7.219, 5.762], [6.572, 4.59, 5.702], [0.334, 4.105, 5.713], [3.053, 6.674, 11.941], [9.226, 5.71, 18.062], [2.689, 7.78, 21.875], [0.926, 2.846, 23.69], [4.438, 6.666, 22.162], [6.183, 5.26, 21.676], [1.084, 1.025, 19.996], [3.852, 8.55, 16.159], [7.942, 0.04, 23.627], [6.193, 5.83, 19.596], [4.434, 2.85, 23.688], [0.932, 0.037, 23.633], [4.431, 1.415, 22.163], [10.479, 1.522, 14.533], [0.938, 6.663, 22.168], [9.575, 0.286, 19.34], [7.93, 2.849, 23.686], [7.986, 1.348, 20.122], [0.865, 3.966, 19.305], [0.367, 9.204, 18.984], [5.762, 9.694, 17.461], [9.68, 3.999, 23.263], [8.046, 6.399, 20.165], [6.338, 0.018, 19.45], [2.676, 0.003, 21.678], [9.416, 7.528, 19.084], [4.753, 1.449, 19.967], [8.145, 6.028, 16.409], [2.68, 3.998, 23.263], [4.674, 8.02, 18.114], [6.182, 2.531, 21.868], [4.166, 0.104, 16.272], [4.43, 5.29, 23.629], [0.928, 1.413, 22.161], [4.444, 8.098, 23.69], [9.366, 1.981, 16.361], [3.267, 3.47, 18.489], [6.183, 4.0, 23.257], [7.937, 8.099, 23.688], [6.188, 7.783, 21.866], [2.483, 9.785, 19.635], [4.345, 6.206, 17.149], [9.681, 5.259, 21.682], [5.13, 2.654, 18.45], [4.512, 9.358, 19.703], [9.691, 9.251, 23.259], [9.691, 7.781, 21.875], [6.466, 4.1, 18.785], [2.726, 0.382, 17.977], [4.562, 2.057, 16.542], [0.942, 8.096, 23.695], [6.555, 7.168, 18.251], [4.942, 6.853, 15.334], [1.605, 2.365, 18.488], [7.933, 1.415, 22.157], [6.19, 9.248, 23.258], [7.764, 3.525, 13.212], [4.388, 6.56, 19.926], [6.185, 0.006, 21.676], [7.929, 5.292, 23.635], [7.938, 6.666, 22.162], [4.434, 0.04, 23.632], [2.679, 2.527, 21.878], [9.686, 0.006, 21.672], [2.674, 5.255, 21.68], [4.798, 2.43, 13.397], [1.326, 6.545, 16.309], [6.628, 1.414, 18.038], [7.953, 1.108, 15.158], [0.932, 5.288, 23.64], [2.689, 9.248, 23.264], [6.44, 5.271, 15.124], [9.68, 2.533, 21.87], [0.559, 6.742, 19.956], [6.294, 2.741, 15.091], [1.104, 8.745, 16.615], [1.003, 5.81, 14.263], [9.124, 3.985, 19.603], [3.617, 5.74, 14.245], [9.919, 2.088, 18.362], [2.594, 8.137, 18.466], [7.45, 5.471, 13.32], [6.872, 7.648, 15.762], [7.68, 0.526, 10.329], [7.841, 9.45, 16.083], [2.326, 5.726, 18.751], [8.33, 3.637, 16.429], [2.31, 0.339, 15.284], [8.124, 9.304, 19.384], [9.291, 0.035, 17.155], [9.017, 1.701, 12.752], [10.39, 3.347, 11.885], [9.131, 5.742, 14.755], [0.964, 5.551, 10.673]]}, "notes_on_the_results": {"known_limit": "Where our DFT code holds a lanthanide's 4f shell in the core, it uses pslibrary's PAW files with an added f projector. That projector was set by agreement with VASP, so a repeat in VASP isn't wholly independent. "}, "run_times": ["melt and quench of 2 cells with the learned potential PET-MAD, 64 runs (165 atoms): 2,134 to 5,197 s each on 4 vCPUs (AMD EPYC, Intel Xeon).", "r²SCAN relaxation in our DFT code, 128 runs (165 atoms): 143 to 984 s each on 16 vCPUs (AMD EPYC, Intel Xeon).", "HSE06 single point in our DFT code, 4 runs (165 atoms): 661 to 1,002 s each on 16 vCPUs (AMD EPYC, Intel Xeon)."]}